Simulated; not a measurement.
{"formula": "La3Mg3IrIn2", "space_group": "P-62m", "property": "Mössbauer parameters", "of": {"nucleus": "193Ir"}, "method": {"name": "r²SCAN", "program": "dft", "known_error": "These runs use the DFT code's usual PAW data, as the ground state did."}, "notes": ["The hyperfine field rests on the calculated magnetic order, leaves out its orbital and dipolar parts, which can be as large, and isn't given as a value. It has hardly been tested at this nucleus, and may be several times off.", "Spin–orbit coupling is left out, which can move the gradients at and beside Ir and In. In our tests it moved some heavy elements' by next to nothing, and Bi's in Bi₂Se₃ by over half.", "The gradients are those of the magnetic state, whose order, uneven filling of the orbitals or slight distortion can give a site a gradient or an asymmetry that the structure's symmetry forbids."], "caution": "The crystal's structure or ground state is in some doubt; see the notes after the results.", "structure": {"cell": {"a": 7.547, "c": 4.918}, "sites": [["La", "3f", 0.3764, 0, 0], ["Mg", "3g", 0.7744, 0, 0.5], ["Ir", "1a", 0, 0, 0], ["In", "2d", "1/3", "2/3", 0.5]], "relaxed_in": "r²SCAN", "starting_structure": "a calculated one from the Open Quantum Materials Database"}, "values": {"sites": {"Ir": {"isomer_shift_mm_per_s": 1.98, "quadrupole_splitting_mm_per_s": -8.04, "Vzz_1e21_V_per_m2": -52.2, "asymmetry": 0, "Vzz_axis": "along c", "contact_hyperfine_field_T": null}}}, "ground_state": {"method": "r²SCAN", "program": "dft", "energy_above_hull_meV_per_atom": 43, "magnetic_order": "ferromagnetic", "kind_of_order_is_decided_in_this_method": false}, "notes_on_the_results": {"notes": ["The parameters are for atoms at rest. Velocities are for the γ ray of 73 keV. The splitting has the sign of eQVzz, for the ground level's tabulated quadrupole moment Q of +751 mb (Stone, IAEA, INDC(NDS)-0833, 2021).", "At Ir the calculation gives a contact hyperfine field of −7.2 T, counted as positive along the crystal's net spin moment.", "By Löwdin's projections in the DFT code, Ir's d orbitals hold 8.29 electrons, and dxy + dx²−y² − (dxz + dyz)/2 − dz² is −0.11, with z along the axis of Vzz. These counts move charge from anions to cations, so they compare only between sites with like neighbours, and to about 0.03 electron. A positive imbalance makes Vzz more positive, but uneven p orbitals, which aren't counted, often outweigh it.", "The isomer shift is against Ir metal, from the density at the nucleus by a straight line that is fitted to the measured shifts of 7 sites. So few sites make the known error itself unsure, and five of them are complex ions, which we calculated in salts of our own choice.", "The remaining notes are on the crystal's structure and ground state.", "DFT often gives a metal weak moments that the real one lacks, so this one's may not be real."]}, "run_times": {"this_property": ["r²SCAN single point with electric field gradients (9 atoms, 2,057 k-points, spin-polarised): 4.1 min on 16 vCPUs (Intel Xeon).", "r²SCAN single point with electric field gradients on a coarser k-mesh as a check (9 atoms, 1,053 k-points, spin-polarised): 10 min on 4 vCPUs (Intel Xeon).", "r²SCAN single point (9 atoms, 490 k-points, spin-polarised): 2.5 min on 4 vCPUs (AMD EPYC).", "Together these used 1.9 vCPU-hours."]}}